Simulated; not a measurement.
{"formula": "K2UF6", "space_group": "P-62m", "property": "electric field gradients and quadrupole couplings", "method": {"name": "r²SCAN+U (U = 1 eV on uranium)", "program": "dft", "known_error": "In our tests on 74 crystals, none a known magnet or with a U, 83 quadrupole couplings lay typically 10% from the measured ones, but small ones can be far off, and in four salts with nearly degenerate d orbitals Fe's Mössbauer splittings were mostly 1.6 to 3 times too large."}, "notes": ["The gradients are for atoms at rest. Vzz is the tensor's principal value of largest size. A coupling is the size of eQVzz/h, for the isotope's tabulated quadrupole moment Q (Stone, IAEA, INDC(NDS)-0833, 2021). A site's number counts its element's sites in the structure's order.", "Spin–orbit coupling is left out, which can move the gradients at and beside U. In our tests it moved some heavy elements' by next to nothing, and Bi's in Bi₂Se₃ by over half.", "The gradients are those of the magnetic state, whose order, uneven filling of the orbitals or slight distortion can give a site a gradient or an asymmetry that the structure's symmetry forbids. Where it makes a site's atoms differ, the largest is given. An NQR line leaves out the hyperfine field of that order, which would split it.", "The remaining notes are on the crystal's structure and ground state.", "The ground state's moments on uranium are the spins alone, without the orbital moments that spin–orbit coupling brings. The real moments on uranium, and their order, may be quite different, or they may vanish.", "In our tests on UO₂, CeO₂ and CeF₃, the gap in r²SCAN+U was about 1 to 3 eV too narrow (against the measured gaps in Chen and Kaltsoyannis, J. Phys. Chem. C 126, 11426, 2022; Lukens et al., Chemical Science, 2023; and Itoh et al., Journal of Luminescence, 2009).", "With spin–orbit coupling a gap in r²SCAN+U is usually too narrow, so it needn't be nearer the real one than the gap without.", "r²SCAN+U can choose the wrong magnetic order, or give one to a crystal that really has none."], "caution": "The crystal's structure or ground state is in some doubt; see the notes after the results.", "structure": {"cell": {"a": 6.548, "c": 3.713}, "sites": [["K", "2c", "1/3", "2/3", 0], ["U", "1b", 0, 0, 0.5], ["F", "3f", 0.2272, 0, 0], ["F", "3g", 0.6536, 0, 0.5]], "relaxed_in": "r²SCAN+U (U = 1 eV on uranium)", "starting_structure": "a measured one from the Crystallography Open Database"}, "values": {"sites": {"K": {"Vzz_1e21_V_per_m2": 2.06, "asymmetry": 0.0, "Vzz_axis": "along c", "isotope": "39K", "quadrupole_coupling_size_MHz": 3.0, "highest_NQR_line_MHz": 1.5}, "U": {"Vzz_1e21_V_per_m2": null}, "F1": {"Vzz_1e21_V_per_m2": -5.08, "asymmetry": 0.47}, "F2": {"Vzz_1e21_V_per_m2": 3.93, "asymmetry": 0.38}}}, "ground_state": {"method": "r²SCAN+U", "program": "dft", "energy_above_hull_meV_per_atom": 0, "magnetic_order": "antiferromagnetic"}, "notes_on_the_results": {"notes": ["In 10²¹ V/m², Vzz comes out as +2.1 (asymmetry 0.00) at U. That isn't given as a value, since the f shell may be partly filled, and this calculation can't be relied on for which of its orbitals are filled.", "The remaining notes are on the crystal's structure and ground state.", "The electrons with a U may settle in several states, and this is the lowest that a search found in this cell."]}, "run_times": {"this_property": ["r²SCAN+U single point with electric field gradients (18 atoms, 180 k-points, spin-polarised): 35 s on 4 vCPUs (AMD EPYC)."]}}